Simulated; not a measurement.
{"formula": "GdPd", "space_group": "Cmcm", "property": "relaxed structure and ground state", "method": {"name": "r²SCAN+rVV10", "program": "dft", "in_general": "The crystal is relaxed with density functional theory in a plane-wave PAW code, using r²SCAN+rVV10, with spin. That is r²SCAN, a meta-GGA functional, with the nonlocal rVV10 term for dispersion forces. DFT starts from a learned potential's guess (PET-MAD or PET-OMat) where that lies near the starting structure, and from the starting structure too where the guess goes far. A few collinear magnetic orders are tried wherever a moment survives, and the relaxation keeps the starting symmetry unless such an order lowers it. All this is at 0 K, for perfectly ordered crystals, without zero-point energy, spin–orbit coupling or a Hubbard U."}, "caution": "Some of these results are doubtful; see the notes after them.", "values": {"volume_Å3_per_atom": 22.47, "density_g_per_cm3": 9.74, "formation_energy_eV_per_atom": -0.839, "cohesive_energy_eV_per_atom": 5.21, "band_gap_eV": 0.0, "magnetic_order": "ferromagnetic", "net_spin_moment_μB_per_formula_unit": 7.42, "largest_atomic_spin_moment_μB": 7.13}, "structure": {"cell": {"a": 3.749, "b": 10.61, "c": 4.519}, "sites": [["Gd", "4c", 0, 0.1378, 0.25], ["Pd", "4c", 0, 0.4143, 0.25]], "relaxed_in": "r²SCAN+rVV10", "starting_structure": "a measured one from the Crystallography Open Database", "before_relaxation": {"space_group": "Cmcm", "cell": {"a": 3.736, "b": 10.55, "c": 4.548}, "sites": [["Gd", "4c", 0, 0.14, 0.25], ["Pd", "4c", 0, 0.415, 0.25]]}}, "measured": ["Measured at an unlisted temperature: a = 3.736 Å, b = 10.550 Å and c = 4.548 Å (Comptes Rendus Hebdomadaires des Seances de l'Academie des Sciences, Serie B 266, 1483, 1968; COD 1522695). The relaxed volume is 0.3% larger. In the measured cell, the relaxed fractional coordinates put every atom within 0.03 Å of its measured place."], "notes_on_the_results": {"notes": ["Relaxed GdPd: space group Cmcm, 4 atoms in the primitive cell, 22.47 Å³ per atom, 9.74 g/cm³", "Neighbours: Gd has 7 Pd (1 at 2.93, 4 at 2.99 and 2 at 3.02 Å) and 8 Gd (2 at 3.69, 2 at 3.75 and 4 at 3.78 Å). Pd has 2 Pd at 2.90 Å and 7 Gd (1 at 2.93, 4 at 2.99 and 2 at 3.02 Å).", "Formation energy: −0.839 eV per atom, from ferromagnetic hcp Gd (space group P6_3/mmc) and fcc Pd (space group Fm-3m, ferromagnetic in r²SCAN+rVV10, unlike the real metal; the moments lower it by about 10 meV per atom).", "Magnetism: undecided, since the lowest states are too close to rank with confidence. One has opposed spins and no net moment, and the results here are for another, which is ferromagnetic, with a net moment of 7.42 μB per formula unit (μ₀M = 1.925 T). The moments within atomic spheres, whose radii are about 0.4 of each atom's shortest bond and so grow with it, are Gd 7.13 μB.", "This is the lowest state found from nine collinear starts. On the structure relaxed from parallel spins, rougher runs with fewer k-points give the states these energies in meV per Gd, by the share of Gd–Gd pairs that are opposed: all at 3.69 Å, all at 3.76 Å and half at 3.78 Å, −1.7; parallel, 0; half at 3.69 Å, all at 3.76 Å and half at 3.78 Å, +0.5; half at 3.69 Å, none at 3.76 Å and half at 3.78 Å, +4.1. With each relaxed and with the full k-points, the best other state lies 1.6 meV per Gd higher. The list leaves out further states, from +6.0 up.", "Band gap (r²SCAN+rVV10): none, so it is a metal. The density of states at the Fermi level, averaged over about 0.1 eV, is 0.66 per eV per atom. Its spin polarisation is 1%, in favour of the majority spin."]}, "run_times": {"this_calculation": ["r²SCAN+rVV10 single point, 6 runs (spin-polarised): from 6 s (4 atoms, 120 k-points) to 15 s (8 atoms, 210 k-points, light settings) on 4 vCPUs (AMD EPYC), summing to 69 s.", "r²SCAN+rVV10 single point, 6 runs (8 atoms, spin-polarised): from 6 s (192 k-points, light settings) to 34 s (1,280 k-points) on 16 vCPUs, summing to 80 s.", "r²SCAN+rVV10 relaxation, 4 runs (spin-polarised, 5 steps): from 8 s (4 atoms, 420 k-points) to 40 s (8 atoms, 1,280 k-points) on 16 vCPUs (AMD EPYC), summing to 88 s.", "r²SCAN+rVV10 single point with band energies (4 atoms, 2,560 k-points, bands at 406 k-points, spin-polarised): 18 s on 16 vCPUs (AMD EPYC).", "Together these used 54 vCPU-minutes."]}}